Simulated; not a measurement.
{"formula": "BaErAgTe3", "space_group": "Cmcm", "property": "effective masses", "method": {"name": "r²SCAN+rVV10 without spin–orbit coupling or phonons, as the bare bands' conductivity masses, averaged over each edge's carriers at 300 K", "program": "Our DFT code and BoltzTraP2 26.3.1", "known_error": "We have no test with 4f electrons in the core, and in our tests against HSE06 with spin–orbit coupling, r²SCAN's mean masses were 8% off for the electrons of 12 semiconductors and 13% off for the holes of nine, which were mostly too light."}, "notes": ["A carrier's mass is the harmonic mean over directions.", "The distance to the next band is the least at one k-point, among the states within 0.1 eV of the edge.", "Spin–orbit coupling on its heavy atoms can change the masses markedly.", "Real 4f levels, which are left out, can lie within the gap, and then take the place of a band edge.", "Coordinates of k are in the reciprocal axes of the conventional cell.", "The remaining notes are on the crystal's structure and ground state.", "Er is calculated as trivalent, with its 4f electrons held in the core, so their moment and levels are left out. Its PAW file is pslibrary's, regenerated with an added f projector that was set by agreement with VASP.", "r²SCAN+rVV10 puts Cu's and Ag's filled d levels too high, so such a compound's gap is typically 0.6 to 1.1 eV too narrow, and can close.", "With spin–orbit coupling a gap in r²SCAN+rVV10 is usually too narrow, so it needn't be nearer the real one than the gap without.", "The ground state's values with spin–orbit coupling are our DFT code's without it, plus the changes that VASP finds in r²SCAN, since our DFT code can't add it with our PAW files that hold 4f electrons in the core."], "caution": "The crystal's structure or ground state is in some doubt; see the notes after the results.", "structure": {"cell": {"a": 4.478, "b": 14.934, "c": 11.339}, "sites": [["Ag", "4c", 0, 0.4677, 0.25], ["Ba", "4c", 0, 0.7557, 0.25], ["Er", "4a", 0, 0, 0], ["Te", "4c", 0, 0.0792, 0.25], ["Te", "8f", 0, 0.3618, 0.0489]], "relaxed_in": "r²SCAN+rVV10", "starting_structure": "a calculated one from the Alexandria database"}, "values": {"electron_mass_mₑ": 0.55, "electron_masses_by_direction_mₑ": {"along a": 0.3, "along b": 0.93, "along c": 0.96}, "electron_density_of_states_mass_mₑ": 0.64, "effective_density_of_conduction_states_at_300_K_per_cm3": 1.3e+19, "conduction_bottom_at": "zone-boundary point k = (0, 1, 0)", "distance_to_the_next_conduction_band_eV": 0.27, "hole_mass_mₑ": 0.43, "hole_masses_by_direction_mₑ": {"along a": 0.24, "along c": 0.65, "along b": 0.77}, "hole_density_of_states_mass_mₑ": 0.48, "effective_density_of_valence_states_at_300_K_per_cm3": 8.3e+18, "valence_top_at": "Γ", "distance_to_the_next_valence_band_eV": 0.01}, "ground_state": {"method": "r²SCAN+rVV10", "program": "our DFT code", "energy_above_hull_meV_per_atom": 0, "magnetic_order_without_4f_moments": "none"}, "notes_on_the_results": {"notes": ["The remaining notes are on the crystal's structure and ground state.", "The ground state's band edges weren't searched for again with spin–orbit coupling, so its gap with that may be too wide."]}, "run_times": {"this_property": ["Our DFT code, r²SCAN+rVV10 single point with band energies, 6 runs (12 atoms, 81 k-points): from 13 s (bands at 248 k-points) to 39 s (bands at 320 k-points) on 16 vCPUs, summing to 2.7 min.", "BoltzTraP2, band interpolation and Boltzmann transport (12 atoms, 6 bands, 610 irreducible k-points): 20 s on 4 vCPUs (AMD EPYC).", "Together these used 45 vCPU-minutes."]}}